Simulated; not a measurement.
{"formula": "Cu2GeS3", "space_group": "Cc", "property": "the elastic constants, and the bulk, shear and Young's moduli", "method": {"name": "small strains, starting from the crystal as relaxed in r²SCAN+rVV10", "program": "our DFT code", "run_in": "r²SCAN+rVV10", "as_run": ["Our DFT code strained the relaxed crystal, in r²SCAN+rVV10."], "in_general": "The cell is strained slightly along each independent direction, its atoms are relaxed, and the elastic constants are read from the stresses, in the ground state's own method and magnetic order. The moduli are Hill's means for a dense polycrystal at 0 K. They say how a perfect crystal gives at first, and nothing of when it yields or breaks. Our DFT code, VASP or ABINIT gives the forces and stresses, and our own scripts fit the constants to them. Outside our DFT code they also relax the atoms, and they correct VASP's stress for its cutoff."}, "notes": ["Our DFT code strained the relaxed crystal, in r²SCAN+rVV10."], "values": {"bulk_modulus_in_GPa": 86, "shear_modulus_in_GPa": 37, "Young's_modulus_in_GPa": 97}, "structure": {"cell": {"a": 6.396, "b": 11.168, "c": 6.415, "beta": 109.03}, "sites": [["Cu", "4a", 0, 0.0848, 0], ["Cu", "4a", 0.0035, 0.2526, 0.4994], ["Ge", "4a", 0.0198, 0.4125, 0.0189], ["S", "4a", 0.3788, 0.0824, 0.133], ["S", "4a", 0.38, 0.2475, 0.6261], ["S", "4a", 0.3845, 0.4154, 0.1244]], "relaxed_in": "r²SCAN+rVV10", "starting_structure": "a calculated one from the Materials Project"}, "notes_on_the_results": {"notes": ["Elastic constants in GPa (atoms relaxed under strains of about 1%, x along a and y in the plane of a and b): C₁₁ = 149, C₁₂ = 60.6, C₁₃ = 51.7, C₂₂ = 150, C₂₃ = 52.3, C₃₃ = 147, C₄₄ = 30.5, C₅₅ = 31.3, C₆₆ = 42.4, C₁₅ = 13.7, C₂₅ = −13.6, C₃₅ = 0.9, C₄₆ = −12.4.", "A polycrystal, by Hill's mean: bulk modulus 86.1 GPa, shear modulus 36.8 GPa, Young's modulus 96.6 GPa, Poisson's ratio 0.31."]}, "run_times": {"this_calculation": ["Our DFT code, r²SCAN+rVV10 relaxation in a fixed cell for the elastic constants, 7 runs (12 atoms, 11×11×11 k-mesh): from 3.3 min to 14 min (both of those: 6 steps) on 16 vCPUs, summing to 45 min.", "Our DFT code, r²SCAN+rVV10 relaxation in a fixed cell for the elastic constants (12 atoms, 11×11×11 k-mesh, 5 steps): 43 s on one H100 GPU.", "Together these used 12 vCPU-hours and 43 s of an H100."]}}